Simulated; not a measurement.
{"series": "Atoms on a site of S, in monolayer MoS₂", "what_changes": "what is put in", "about": "These values are gathered from the members' own records, and the series may have further members that aren't given here. A pair of members is compared in the methods that have both. The methods disagree on it if two put it in opposite orders, each by more than any stated margin, and it's otherwise too close to tell if one is within that margin. Signs are counted likewise. A percentage is null where the mean size is within the margin. Agreement between methods doesn't show that they're right.", "quantities": [{"quantity": "the neutral defect's formation energy, with every element from its own phase, in eV", "methods_and_checks": ["Plane-wave DFT, of single defects or pairs in free-standing monolayers, in cells of 72 to 252 sites at Γ, with no spin–orbit coupling. Each charge's lowest shape and spin was searched for, and charged cells are corrected to a lone defect. HSE06, r²SCAN+rVV10 and rev-vdW-DF2 are relaxed on their own lattices. The screened hybrid, whose exact exchange follows the sheet's screening, is a single point on HSE06's structure. X_Y is X on a site of Y, v a vacancy, ad an adatom and i an interstitial. The levels missed their lab check, by about 15% of the gap against 12 that were measured on substrates, and ordered those no better than chance. HSE06's type of doping was right in 24 of 26 cases. No formation energy was checked against a measurement."], "members": [{"member": "v_S", "HSE06": 2.91, "r²SCAN+rVV10": 2.96, "rev-vdW-DF2": 2.83}, {"member": "H_S", "HSE06": 2.54, "r²SCAN+rVV10": 2.61, "rev-vdW-DF2": 2.61}, {"member": "Li_S", "HSE06": 1.77, "r²SCAN+rVV10": 1.82, "rev-vdW-DF2": 1.85}, {"member": "Be_S", "HSE06": 3.84, "r²SCAN+rVV10": 3.99, "rev-vdW-DF2": 4.03}, {"member": "B_S", "HSE06": 4.11, "r²SCAN+rVV10": 4.1, "rev-vdW-DF2": 4.01}, {"member": "C_S", "HSE06": 3.99, "r²SCAN+rVV10": 3.88, "rev-vdW-DF2": 3.74}, {"member": "N_S", "HSE06": 2.27, "r²SCAN+rVV10": 1.89, "rev-vdW-DF2": 1.83}, {"member": "O_S", "HSE06": -1.01, "r²SCAN+rVV10": -1.34, "rev-vdW-DF2": -1.36}, {"member": "F_S", "HSE06": -0.34, "r²SCAN+rVV10": -0.65, "rev-vdW-DF2": -0.4}, {"member": "Na_S", "HSE06": 1.59, "r²SCAN+rVV10": 1.55, "rev-vdW-DF2": 1.65}, {"member": "Mg_S", "HSE06": 2.64, "r²SCAN+rVV10": 2.8, "rev-vdW-DF2": 2.78}, {"member": "Al_S", "HSE06": 3.56, "r²SCAN+rVV10": 3.74, "rev-vdW-DF2": 3.62}, {"member": "Si_S", "HSE06": 3.69, "r²SCAN+rVV10": 3.76, "rev-vdW-DF2": 3.55}, {"member": "P_S", "HSE06": 2.08, "r²SCAN+rVV10": 2.07, "rev-vdW-DF2": 2.02}, {"member": "Cl_S", "HSE06": 1.31, "r²SCAN+rVV10": 1.0, "rev-vdW-DF2": 1.14}, {"member": "K_S", "HSE06": 1.0, "r²SCAN+rVV10": 0.85, "rev-vdW-DF2": 1.03}, {"member": "Ca_S", "HSE06": 0.96, "r²SCAN+rVV10": 0.92, "rev-vdW-DF2": 1.1}, {"member": "Sc_S", "HSE06": 1.63, "r²SCAN+rVV10": 1.72, "rev-vdW-DF2": 1.78}, {"member": "Ti_S", "HSE06": 2.42, "r²SCAN+rVV10": 2.65, "rev-vdW-DF2": 2.66}, {"member": "V_S", "note": "Its reservoir is a metal that HSE06 suits poorly.", "HSE06": 2.87, "r²SCAN+rVV10": 3.72, "rev-vdW-DF2": 4.04}, {"member": "Cr_S", "note": "Its reservoir is a metal that HSE06 suits poorly.", "HSE06": 3.21, "r²SCAN+rVV10": 3.78, "rev-vdW-DF2": 4.25}, {"member": "Fe_S", "note": "Its reservoir is a metal that HSE06 suits poorly.", "HSE06": 3.37, "r²SCAN+rVV10": 4.09, "rev-vdW-DF2": 4.27}, {"member": "Co_S", "note": "Its reservoir is a metal that HSE06 suits poorly.", "HSE06": 3.31, "r²SCAN+rVV10": 4.1, "rev-vdW-DF2": 4.11}, {"member": "Ni_S", "note": "Its reservoir is a metal that HSE06 suits poorly.", "HSE06": 3.2, "r²SCAN+rVV10": 3.62, "rev-vdW-DF2": 3.32}, {"member": "Cu_S", "HSE06": 3.38, "r²SCAN+rVV10": 3.8, "rev-vdW-DF2": 3.56}, {"member": "Zn_S", "HSE06": 3.3, "r²SCAN+rVV10": 3.57, "rev-vdW-DF2": 3.43}, {"member": "Ga_S", "HSE06": 3.23, "r²SCAN+rVV10": 3.45, "rev-vdW-DF2": 3.06}, {"member": "Ge_S", "HSE06": 3.36, "r²SCAN+rVV10": 3.45, "rev-vdW-DF2": 3.17}, {"member": "As_S", "HSE06": 2.24, "r²SCAN+rVV10": 2.25, "rev-vdW-DF2": 2.16}, {"member": "Se_S", "HSE06": 0.31, "r²SCAN+rVV10": 0.36, "rev-vdW-DF2": 0.41}, {"member": "Br_S", "HSE06": 1.75, "r²SCAN+rVV10": 1.72, "rev-vdW-DF2": 1.82}, {"member": "Y_S", "HSE06": 1.17, "r²SCAN+rVV10": 1.23, "rev-vdW-DF2": 1.36}, {"member": "Zr_S", "HSE06": 2.05, "r²SCAN+rVV10": 2.19, "rev-vdW-DF2": 2.24}, {"member": "Nb_S", "HSE06": 3.93, "r²SCAN+rVV10": 4.17, "rev-vdW-DF2": 4.25}, {"member": "Mo_S", "HSE06": 4.98, "r²SCAN+rVV10": 5.26, "rev-vdW-DF2": 5.35}, {"member": "Ru_S", "note": "Its reservoir is a metal that HSE06 suits poorly.", "HSE06": 4.18, "r²SCAN+rVV10": 4.77, "rev-vdW-DF2": 5.01}, {"member": "Rh_S", "note": "Its reservoir is a metal that HSE06 suits poorly.", "HSE06": 3.4, "r²SCAN+rVV10": 4.03, "rev-vdW-DF2": 3.97}, {"member": "Pd_S", "note": "Its reservoir is a metal that HSE06 suits poorly.", "HSE06": 2.38, "r²SCAN+rVV10": 2.84, "rev-vdW-DF2": 2.68}, {"member": "Ag_S", "HSE06": 3.21, "r²SCAN+rVV10": 3.47, "rev-vdW-DF2": 3.34}, {"member": "In_S", "HSE06": 2.9, "r²SCAN+rVV10": 2.98, "rev-vdW-DF2": 2.81}, {"member": "Sn_S", "HSE06": 2.93, "r²SCAN+rVV10": 2.99, "rev-vdW-DF2": 2.8}, {"member": "Sb_S", "HSE06": 2.51, "r²SCAN+rVV10": 2.55, "rev-vdW-DF2": 2.43}, {"member": "Te_S", "HSE06": 1.04, "r²SCAN+rVV10": 1.13, "rev-vdW-DF2": 1.12}, {"member": "I_S", "HSE06": 2.33, "r²SCAN+rVV10": 2.35, "rev-vdW-DF2": 2.36}, {"member": "La_S", "HSE06": 0.41, "r²SCAN+rVV10": 0.46, "rev-vdW-DF2": 0.68}, {"member": "Hf_S", "HSE06": 2.59, "r²SCAN+rVV10": 2.79, "rev-vdW-DF2": 2.71}, {"member": "Ta_S", "HSE06": 4.77, "r²SCAN+rVV10": 4.97, "rev-vdW-DF2": 4.87}, {"member": "W_S", "HSE06": 6.44, "r²SCAN+rVV10": 6.62, "rev-vdW-DF2": 6.44}, {"member": "Re_S", "note": "Its reservoir is a metal that HSE06 suits poorly.", "HSE06": 5.84, "r²SCAN+rVV10": 6.22, "rev-vdW-DF2": 6.33}, {"member": "Os_S", "note": "Its reservoir is a metal that HSE06 suits poorly.", "HSE06": 6.02, "r²SCAN+rVV10": 6.35, "rev-vdW-DF2": 6.3}, {"member": "Ir_S", "note": "Its reservoir is a metal that HSE06 suits poorly.", "HSE06": 4.75, "r²SCAN+rVV10": 5.11, "rev-vdW-DF2": 4.93}, {"member": "Pt_S", "note": "Its reservoir is a metal that HSE06 suits poorly.", "HSE06": 2.9, "r²SCAN+rVV10": 3.28, "rev-vdW-DF2": 3.06}, {"member": "Au_S", "HSE06": 3.36, "r²SCAN+rVV10": 3.55, "rev-vdW-DF2": 3.34}, {"member": "Tl_S", "HSE06": 2.5, "r²SCAN+rVV10": 2.59, "rev-vdW-DF2": 2.53}, {"member": "Pb_S", "HSE06": 2.64, "r²SCAN+rVV10": 2.68, "rev-vdW-DF2": 2.72}, {"member": "Bi_S", "HSE06": 2.59, "r²SCAN+rVV10": 2.6, "rev-vdW-DF2": 2.51}], "agreement": {"margin": 0.1, "all methods": {"on_each_member's_sign": {"agree": 56, "disagree": 0}, "on_each_pair's_order": {"agree": 1368, "disagree": 47, "too_close_to_tell": 125}}, "r²SCAN+rVV10 against HSE06": {"on_each_member's_sign": {"agree": 56, "disagree": 0}, "on_each_pair's_order": {"agree": 1394, "disagree": 28, "too_close_to_tell": 118}, "mean_difference": 0.162, "mean_absolute_difference_as_percent_of_the_mean_size": 7.9, "mean_absolute_difference_in_changes_between_members_as_percent_of_their_mean_size": 17.8}, "rev-vdW-DF2 against HSE06": {"on_each_member's_sign": {"agree": 56, "disagree": 0}, "on_each_pair's_order": {"agree": 1375, "disagree": 42, "too_close_to_tell": 123}, "mean_difference": 0.141, "mean_absolute_difference_as_percent_of_the_mean_size": 8.1, "mean_absolute_difference_in_changes_between_members_as_percent_of_their_mean_size": 20.3}}}, {"quantity": "the (+1/0) level, in eV above the middle of each method's own gap", "methods_and_checks": ["Plane-wave DFT, of single defects or pairs in free-standing monolayers, in cells of 72 to 252 sites at Γ, with no spin–orbit coupling. Each charge's lowest shape and spin was searched for, and charged cells are corrected to a lone defect. HSE06, r²SCAN+rVV10 and rev-vdW-DF2 are relaxed on their own lattices. The screened hybrid, whose exact exchange follows the sheet's screening, is a single point on HSE06's structure. X_Y is X on a site of Y, v a vacancy, ad an adatom and i an interstitial. The levels missed their lab check, by about 15% of the gap against 12 that were measured on substrates, and ordered those no better than chance. HSE06's type of doping was right in 24 of 26 cases. No formation energy was checked against a measurement."], "members": [{"member": "v_S", "note": "HSE06's gap is 2.22 eV.", "HSE06": -1.26, "screened hybrid": -1.24}, {"member": "H_S", "note": "HSE06's gap is 2.22 eV.", "HSE06": -0.45, "screened hybrid": -0.41, "r²SCAN+rVV10": -0.43, "rev-vdW-DF2": -0.39}, {"member": "Li_S", "note": "HSE06's gap is 2.22 eV.", "HSE06": -0.35, "screened hybrid": -0.31, "r²SCAN+rVV10": -0.32, "rev-vdW-DF2": -0.26}, {"member": "Be_S", "note": "HSE06's gap is 2.22 eV.", "HSE06": -0.35, "screened hybrid": -0.3, "r²SCAN+rVV10": -0.31, "rev-vdW-DF2": -0.24}, {"member": "B_S", "note": "HSE06's gap is 2.22 eV.", "HSE06": -1.2, "screened hybrid": -1.16, "r²SCAN+rVV10": -1.1, "rev-vdW-DF2": -1.05}, {"member": "C_S", "note": "HSE06's gap is 2.22 eV.", "HSE06": -1.34, "screened hybrid": -1.31}, {"member": "N_S", "note": "HSE06's gap is 2.22 eV.", "HSE06": -1.15, "screened hybrid": -1.1, "r²SCAN+rVV10": -0.98, "rev-vdW-DF2": -0.96}, {"member": "O_S", "note": "No such level was found in or near the gap."}, {"member": "F_S", "note": "HSE06's gap is 2.22 eV.", "HSE06": 0.0, "screened hybrid": 0.07, "r²SCAN+rVV10": 0.05, "rev-vdW-DF2": 0.07}, {"member": "Na_S", "note": "HSE06's gap is 2.22 eV.", "HSE06": -0.31, "screened hybrid": -0.28, "r²SCAN+rVV10": -0.29, "rev-vdW-DF2": -0.22}, {"member": "Mg_S", "note": "HSE06's gap is 2.22 eV.", "HSE06": -0.51, "screened hybrid": -0.44, "r²SCAN+rVV10": -0.44, "rev-vdW-DF2": -0.4}, {"member": "Al_S", "note": "HSE06's gap is 2.22 eV.", "HSE06": -0.73, "screened hybrid": -0.65, "r²SCAN+rVV10": -0.66, "rev-vdW-DF2": -0.65}, {"member": "Si_S", "note": "HSE06's gap is 2.22 eV. At the charge +1, r²SCAN+rVV10 has another shape or spin than HSE06, and rev-vdW-DF2 starts from that.", "HSE06": -1.21, "screened hybrid": -1.08, "r²SCAN+rVV10": -1.22, "rev-vdW-DF2": -1.24}, {"member": "P_S", "note": "HSE06's gap is 2.22 eV. At the charge +1 the carrier is lower when spread over the cell in HSE06, where a higher state that holds it is counted.", "HSE06": -1.49, "screened hybrid": -1.43, "r²SCAN+rVV10": -1.21, "rev-vdW-DF2": -1.22}, {"member": "Cl_S", "note": "HSE06's gap is 2.22 eV.", "HSE06": 0.27, "screened hybrid": 0.29, "r²SCAN+rVV10": 0.27, "rev-vdW-DF2": 0.29}, {"member": "K_S", "note": "HSE06's gap is 2.22 eV.", "HSE06": -0.26, "screened hybrid": -0.24, "r²SCAN+rVV10": -0.24, "rev-vdW-DF2": -0.18}, {"member": "Ca_S", "note": "HSE06's gap is 2.22 eV.", "HSE06": -0.42, "screened hybrid": -0.39, "r²SCAN+rVV10": -0.4, "rev-vdW-DF2": -0.35}, {"member": "Sc_S", "note": "HSE06's gap is 2.22 eV.", "HSE06": -0.59, "screened hybrid": -0.54, "r²SCAN+rVV10": -0.58, "rev-vdW-DF2": -0.65}, {"member": "Ti_S", "note": "HSE06's gap is 2.22 eV.", "HSE06": -0.6, "screened hybrid": -0.61, "r²SCAN+rVV10": -0.63, "rev-vdW-DF2": -0.7}, {"member": "V_S", "note": "HSE06's gap is 2.22 eV.", "HSE06": -0.56, "screened hybrid": -0.55, "r²SCAN+rVV10": -0.57, "rev-vdW-DF2": -0.67}, {"member": "Cr_S", "note": "HSE06's gap is 2.22 eV.", "HSE06": -0.54, "screened hybrid": -0.55, "r²SCAN+rVV10": -0.6, "rev-vdW-DF2": -0.65}, {"member": "Fe_S", "note": "HSE06's gap is 2.22 eV.", "HSE06": -0.28, "screened hybrid": -0.24, "r²SCAN+rVV10": -0.26, "rev-vdW-DF2": -0.21}, {"member": "Co_S", "note": "HSE06's gap is 2.22 eV.", "HSE06": -0.37, "screened hybrid": -0.34, "r²SCAN+rVV10": -0.42, "rev-vdW-DF2": -0.72}, {"member": "Ni_S", "note": "HSE06's gap is 2.22 eV.", "HSE06": -0.6, "screened hybrid": -0.88, "r²SCAN+rVV10": -1.08, "rev-vdW-DF2": -1.13}, {"member": "Cu_S", "note": "HSE06's gap is 2.22 eV.", "HSE06": -0.36, "screened hybrid": -0.34, "r²SCAN+rVV10": -0.35, "rev-vdW-DF2": -0.32}, {"member": "Zn_S", "note": "HSE06's gap is 2.22 eV.", "HSE06": -0.71, "screened hybrid": -0.66, "r²SCAN+rVV10": -0.67, "rev-vdW-DF2": -0.59}, {"member": "Ga_S", "note": "HSE06's gap is 2.22 eV.", "HSE06": -0.42, "screened hybrid": -0.41, "r²SCAN+rVV10": -0.42, "rev-vdW-DF2": -0.35}, {"member": "Ge_S", "note": "HSE06's gap is 2.22 eV.", "HSE06": -0.91, "screened hybrid": -0.9, "r²SCAN+rVV10": -0.92, "rev-vdW-DF2": -0.84}, {"member": "As_S", "note": "HSE06's gap is 2.22 eV.", "HSE06": -1.31, "screened hybrid": -1.26, "rev-vdW-DF2": -1.13}, {"member": "Se_S", "note": "No such level was found in or near the gap."}, {"member": "Br_S", "note": "HSE06's gap is 2.22 eV.", "HSE06": 0.25, "screened hybrid": 0.26, "r²SCAN+rVV10": 0.24, "rev-vdW-DF2": 0.26}, {"member": "Y_S", "note": "HSE06's gap is 2.22 eV.", "HSE06": -0.46, "screened hybrid": -0.4, "r²SCAN+rVV10": -0.45, "rev-vdW-DF2": -0.53}, {"member": "Zr_S", "note": "HSE06's gap is 2.22 eV.", "HSE06": -0.77, "screened hybrid": -0.74, "r²SCAN+rVV10": -0.74, "rev-vdW-DF2": -0.78}, {"member": "Nb_S", "note": "HSE06's gap is 2.22 eV.", "HSE06": -0.17, "screened hybrid": -0.16, "r²SCAN+rVV10": -0.15, "rev-vdW-DF2": -0.08}, {"member": "Mo_S", "note": "HSE06's gap is 2.22 eV.", "HSE06": -0.56, "screened hybrid": -0.48, "r²SCAN+rVV10": -0.48, "rev-vdW-DF2": -0.42}, {"member": "Ru_S", "note": "HSE06's gap is 2.22 eV.", "HSE06": -0.65, "screened hybrid": -0.64, "r²SCAN+rVV10": -0.65, "rev-vdW-DF2": -0.71}, {"member": "Rh_S", "note": "HSE06's gap is 2.22 eV.", "HSE06": -0.95, "screened hybrid": -0.9, "r²SCAN+rVV10": -0.94, "rev-vdW-DF2": -1.05}, {"member": "Pd_S", "note": "No such level was found in or near the gap."}, {"member": "Ag_S", "note": "HSE06's gap is 2.22 eV.", "HSE06": -0.28, "screened hybrid": -0.25, "r²SCAN+rVV10": -0.26, "rev-vdW-DF2": -0.23}, {"member": "In_S", "note": "HSE06's gap is 2.22 eV.", "HSE06": -0.37, "screened hybrid": -0.36, "r²SCAN+rVV10": -0.37, "rev-vdW-DF2": -0.29}, {"member": "Sn_S", "note": "HSE06's gap is 2.22 eV.", "HSE06": -0.73, "screened hybrid": -0.7, "r²SCAN+rVV10": -0.71, "rev-vdW-DF2": -0.64}, {"member": "Sb_S", "note": "HSE06's gap is 2.22 eV.", "HSE06": -1.08, "screened hybrid": -1.04, "r²SCAN+rVV10": -1.06, "rev-vdW-DF2": -1.04}, {"member": "Te_S", "note": "No such level was found in or near the gap."}, {"member": "I_S", "note": "HSE06's gap is 2.22 eV.", "HSE06": 0.21, "screened hybrid": 0.2, "r²SCAN+rVV10": 0.19, "rev-vdW-DF2": 0.2}, {"member": "La_S", "note": "HSE06's gap is 2.22 eV.", "HSE06": -0.38, "screened hybrid": -0.32, "r²SCAN+rVV10": -0.37, "rev-vdW-DF2": -0.46}, {"member": "Hf_S", "note": "HSE06's gap is 2.22 eV.", "HSE06": -0.72, "screened hybrid": -0.68, "r²SCAN+rVV10": -0.69, "rev-vdW-DF2": -0.73}, {"member": "Ta_S", "note": "HSE06's gap is 2.22 eV.", "HSE06": 0.16, "screened hybrid": 0.16, "r²SCAN+rVV10": 0.13, "rev-vdW-DF2": 0.14}, {"member": "W_S", "note": "HSE06's gap is 2.22 eV.", "HSE06": -0.16, "screened hybrid": -0.09, "r²SCAN+rVV10": -0.12, "rev-vdW-DF2": -0.14}, {"member": "Re_S", "note": "HSE06's gap is 2.22 eV. At the charge +1, r²SCAN+rVV10 has another shape or spin than HSE06, and rev-vdW-DF2 starts from that.", "HSE06": -1.02, "screened hybrid": -0.96, "r²SCAN+rVV10": -0.9, "rev-vdW-DF2": -0.72}, {"member": "Os_S", "note": "HSE06's gap is 2.22 eV.", "HSE06": -0.38, "screened hybrid": -0.37, "r²SCAN+rVV10": -0.39, "rev-vdW-DF2": -0.47}, {"member": "Ir_S", "note": "HSE06's gap is 2.22 eV.", "HSE06": -0.9, "screened hybrid": -0.84, "r²SCAN+rVV10": -0.84, "rev-vdW-DF2": -0.9}, {"member": "Pt_S", "note": "HSE06's gap is 2.22 eV.", "HSE06": -1.37, "screened hybrid": -1.3}, {"member": "Au_S", "note": "HSE06's gap is 2.22 eV.", "HSE06": -0.18, "screened hybrid": -0.15, "r²SCAN+rVV10": -0.18, "rev-vdW-DF2": -0.16}, {"member": "Tl_S", "note": "HSE06's gap is 2.22 eV.", "HSE06": -0.33, "screened hybrid": -0.31, "r²SCAN+rVV10": -0.33, "rev-vdW-DF2": -0.26}, {"member": "Pb_S", "note": "HSE06's gap is 2.22 eV.", "HSE06": -0.63, "screened hybrid": -0.59, "r²SCAN+rVV10": -0.61, "rev-vdW-DF2": -0.55}, {"member": "Bi_S", "note": "HSE06's gap is 2.22 eV.", "HSE06": -0.94, "screened hybrid": -0.89, "r²SCAN+rVV10": -0.92, "rev-vdW-DF2": -0.94}], "agreement": {"margin": 0.1, "all methods": {"on_each_member's_sign": {"agree": 49, "disagree": 0, "too_close_to_tell": 3}, "on_each_pair's_order": {"agree": 1029, "disagree": 19, "too_close_to_tell": 278}}, "screened hybrid against HSE06": {"on_each_member's_sign": {"agree": 50, "disagree": 0, "too_close_to_tell": 2}, "on_each_pair's_order": {"agree": 1098, "disagree": 5, "too_close_to_tell": 223}, "mean_difference": 0.031, "mean_absolute_difference_as_percent_of_the_mean_size": 6.9, "mean_absolute_difference_in_changes_between_members_as_percent_of_their_mean_size": 8.4}, "rev-vdW-DF2 against HSE06": {"on_each_member's_sign": {"agree": 47, "disagree": 0, "too_close_to_tell": 2}, "on_each_pair's_order": {"agree": 900, "disagree": 17, "too_close_to_tell": 259}, "mean_difference": 0.0243, "mean_absolute_difference_as_percent_of_the_mean_size": 16.5, "mean_absolute_difference_in_changes_between_members_as_percent_of_their_mean_size": 29.5}, "r²SCAN+rVV10 against HSE06": {"on_each_member's_sign": {"agree": 47, "disagree": 0, "too_close_to_tell": 1}, "on_each_pair's_order": {"agree": 900, "disagree": 10, "too_close_to_tell": 218}, "mean_difference": 0.0158, "mean_absolute_difference_as_percent_of_the_mean_size": 8.2, "mean_absolute_difference_in_changes_between_members_as_percent_of_their_mean_size": 16.2}}}, {"quantity": "the (0/-1) level, in eV above the middle of each method's own gap", "methods_and_checks": ["Plane-wave DFT, of single defects or pairs in free-standing monolayers, in cells of 72 to 252 sites at Γ, with no spin–orbit coupling. Each charge's lowest shape and spin was searched for, and charged cells are corrected to a lone defect. HSE06, r²SCAN+rVV10 and rev-vdW-DF2 are relaxed on their own lattices. The screened hybrid, whose exact exchange follows the sheet's screening, is a single point on HSE06's structure. X_Y is X on a site of Y, v a vacancy, ad an adatom and i an interstitial. The levels missed their lab check, by about 15% of the gap against 12 that were measured on substrates, and ordered those no better than chance. HSE06's type of doping was right in 24 of 26 cases. No formation energy was checked against a measurement."], "members": [{"member": "v_S", "note": "HSE06's gap is 2.22 eV.", "HSE06": 0.64, "screened hybrid": 0.69, "r²SCAN+rVV10": 0.68, "rev-vdW-DF2": 0.74}, {"member": "H_S", "note": "HSE06's gap is 2.22 eV.", "HSE06": 0.51, "screened hybrid": 0.54, "r²SCAN+rVV10": 0.54, "rev-vdW-DF2": 0.62}, {"member": "Li_S", "note": "HSE06's gap is 2.22 eV.", "HSE06": 0.65, "screened hybrid": 0.71, "r²SCAN+rVV10": 0.69, "rev-vdW-DF2": 0.74}, {"member": "Be_S", "note": "HSE06's gap is 2.22 eV.", "HSE06": 0.45, "screened hybrid": 0.48, "r²SCAN+rVV10": 0.43, "rev-vdW-DF2": 0.27}, {"member": "B_S", "note": "HSE06's gap is 2.22 eV.", "HSE06": -0.24, "screened hybrid": -0.19, "r²SCAN+rVV10": -0.17, "rev-vdW-DF2": -0.18}, {"member": "C_S", "note": "HSE06's gap is 2.22 eV.", "HSE06": 0.42, "screened hybrid": 0.37, "r²SCAN+rVV10": 0.4, "rev-vdW-DF2": 0.46}, {"member": "N_S", "note": "HSE06's gap is 2.22 eV.", "HSE06": 0.01, "screened hybrid": 0.02, "r²SCAN+rVV10": 0.04, "rev-vdW-DF2": 0.01}, {"member": "O_S", "note": "No such level was found in or near the gap."}, {"member": "F_S", "note": "HSE06's gap is 2.22 eV.", "HSE06": 1.15, "screened hybrid": 1.18, "r²SCAN+rVV10": 1.14, "rev-vdW-DF2": 1.14}, {"member": "Na_S", "note": "HSE06's gap is 2.22 eV.", "HSE06": 0.7, "screened hybrid": 0.76, "r²SCAN+rVV10": 0.73, "rev-vdW-DF2": 0.8}, {"member": "Mg_S", "note": "HSE06's gap is 2.22 eV.", "HSE06": 0.84, "screened hybrid": 0.85, "r²SCAN+rVV10": 0.78, "rev-vdW-DF2": 0.67}, {"member": "Al_S", "note": "HSE06's gap is 2.22 eV.", "HSE06": 0.45, "screened hybrid": 0.58, "r²SCAN+rVV10": 0.47, "rev-vdW-DF2": 0.29}, {"member": "Si_S", "note": "HSE06's gap is 2.22 eV.", "HSE06": -0.06, "screened hybrid": -0.13, "r²SCAN+rVV10": -0.07, "rev-vdW-DF2": 0.01}, {"member": "P_S", "note": "HSE06's gap is 2.22 eV.", "HSE06": -0.36, "screened hybrid": -0.33, "r²SCAN+rVV10": -0.29, "rev-vdW-DF2": -0.33}, {"member": "Cl_S", "note": "HSE06's gap is 2.22 eV.", "HSE06": 1.23, "screened hybrid": 1.23, "r²SCAN+rVV10": 1.12, "rev-vdW-DF2": 1.13}, {"member": "K_S", "note": "HSE06's gap is 2.22 eV.", "HSE06": 0.78, "screened hybrid": 0.83, "r²SCAN+rVV10": 0.8, "rev-vdW-DF2": 0.86}, {"member": "Ca_S", "note": "HSE06's gap is 2.22 eV.", "HSE06": 0.97, "screened hybrid": 0.99, "r²SCAN+rVV10": 0.91, "rev-vdW-DF2": 0.79}, {"member": "Sc_S", "note": "HSE06's gap is 2.22 eV.", "HSE06": 0.55, "screened hybrid": 0.6, "r²SCAN+rVV10": 0.56, "rev-vdW-DF2": 0.48}, {"member": "Ti_S", "note": "HSE06's gap is 2.22 eV.", "HSE06": 0.99, "screened hybrid": 1.08, "r²SCAN+rVV10": 1.08, "rev-vdW-DF2": 1.12}, {"member": "V_S", "note": "HSE06's gap is 2.22 eV.", "HSE06": 0.7, "screened hybrid": 0.78, "r²SCAN+rVV10": 0.76, "rev-vdW-DF2": 0.79}, {"member": "Cr_S", "note": "HSE06's gap is 2.22 eV.", "HSE06": 0.42, "screened hybrid": 0.45, "r²SCAN+rVV10": 0.42, "rev-vdW-DF2": 0.37}, {"member": "Fe_S", "note": "HSE06's gap is 2.22 eV.", "HSE06": 0.69, "screened hybrid": 0.76, "r²SCAN+rVV10": 0.74, "rev-vdW-DF2": 0.78}, {"member": "Co_S", "note": "HSE06's gap is 2.22 eV. At the charge -1, r²SCAN+rVV10 has another shape or spin than HSE06, and rev-vdW-DF2 starts from that.", "HSE06": 0.74, "screened hybrid": 0.81, "r²SCAN+rVV10": 0.84, "rev-vdW-DF2": 0.85}, {"member": "Ni_S", "note": "HSE06's gap is 2.22 eV.", "HSE06": 0.84, "screened hybrid": 0.88, "r²SCAN+rVV10": 0.86, "rev-vdW-DF2": 0.89}, {"member": "Cu_S", "note": "HSE06's gap is 2.22 eV.", "HSE06": 0.59, "screened hybrid": 0.64, "r²SCAN+rVV10": 0.62, "rev-vdW-DF2": 0.67}, {"member": "Zn_S", "note": "HSE06's gap is 2.22 eV.", "HSE06": 0.69, "screened hybrid": 0.68, "r²SCAN+rVV10": 0.61, "rev-vdW-DF2": 0.54}, {"member": "Ga_S", "note": "HSE06's gap is 2.22 eV.", "HSE06": 0.55, "screened hybrid": 0.57, "r²SCAN+rVV10": 0.54, "rev-vdW-DF2": 0.62}, {"member": "Ge_S", "note": "HSE06's gap is 2.22 eV.", "HSE06": 0.23, "screened hybrid": 0.25, "r²SCAN+rVV10": 0.16, "rev-vdW-DF2": 0.29}, {"member": "As_S", "note": "HSE06's gap is 2.22 eV.", "HSE06": -0.44, "screened hybrid": -0.4, "r²SCAN+rVV10": -0.38, "rev-vdW-DF2": -0.34}, {"member": "Se_S", "note": "No such level was found in or near the gap."}, {"member": "Br_S", "note": "HSE06's gap is 2.22 eV.", "HSE06": 1.18, "screened hybrid": 1.17, "r²SCAN+rVV10": 1.11, "rev-vdW-DF2": 1.12}, {"member": "Y_S", "note": "HSE06's gap is 2.22 eV.", "HSE06": 0.6, "screened hybrid": 0.65, "r²SCAN+rVV10": 0.61, "rev-vdW-DF2": 0.52}, {"member": "Zr_S", "note": "HSE06's gap is 2.22 eV.", "HSE06": 1.37, "screened hybrid": 1.38, "rev-vdW-DF2": 1.24}, {"member": "Nb_S", "note": "HSE06's gap is 2.22 eV.", "HSE06": 1.2, "screened hybrid": 1.2, "r²SCAN+rVV10": 1.11, "rev-vdW-DF2": 1.01}, {"member": "Mo_S", "note": "HSE06's gap is 2.22 eV.", "HSE06": 0.51, "screened hybrid": 0.53, "r²SCAN+rVV10": 0.53, "rev-vdW-DF2": 0.65}, {"member": "Ru_S", "note": "HSE06's gap is 2.22 eV.", "HSE06": 1.08, "screened hybrid": 1.1, "r²SCAN+rVV10": 0.98, "rev-vdW-DF2": 0.7}, {"member": "Rh_S", "note": "HSE06's gap is 2.22 eV.", "HSE06": 0.48, "screened hybrid": 0.43, "r²SCAN+rVV10": 0.33, "rev-vdW-DF2": 0.21}, {"member": "Pd_S", "note": "HSE06's gap is 2.22 eV.", "HSE06": 1.04, "screened hybrid": 1.06, "r²SCAN+rVV10": 1.01, "rev-vdW-DF2": 1.0}, {"member": "Ag_S", "note": "HSE06's gap is 2.22 eV.", "HSE06": 0.66, "screened hybrid": 0.72, "r²SCAN+rVV10": 0.7, "rev-vdW-DF2": 0.75}, {"member": "In_S", "note": "HSE06's gap is 2.22 eV.", "HSE06": 0.63, "screened hybrid": 0.66, "r²SCAN+rVV10": 0.63, "rev-vdW-DF2": 0.7}, {"member": "Sn_S", "note": "HSE06's gap is 2.22 eV.", "HSE06": 0.51, "screened hybrid": 0.52, "r²SCAN+rVV10": 0.45, "rev-vdW-DF2": 0.4}, {"member": "Sb_S", "note": "HSE06's gap is 2.22 eV.", "HSE06": -0.17, "screened hybrid": -0.12, "r²SCAN+rVV10": -0.15, "rev-vdW-DF2": -0.14}, {"member": "Te_S", "note": "No such level was found in or near the gap."}, {"member": "I_S", "note": "HSE06's gap is 2.22 eV.", "HSE06": 1.1, "screened hybrid": 1.08, "r²SCAN+rVV10": 1.04, "rev-vdW-DF2": 1.06}, {"member": "La_S", "note": "HSE06's gap is 2.22 eV.", "HSE06": 0.63, "screened hybrid": 0.69, "r²SCAN+rVV10": 0.64, "rev-vdW-DF2": 0.57}, {"member": "Hf_S", "note": "HSE06's gap is 2.22 eV.", "HSE06": 1.35, "screened hybrid": 1.36}, {"member": "Ta_S", "note": "HSE06's gap is 2.22 eV. At the charge -1, r²SCAN+rVV10 has another shape or spin than HSE06, and rev-vdW-DF2 starts from that.", "HSE06": 1.2, "screened hybrid": 1.2, "r²SCAN+rVV10": 1.06, "rev-vdW-DF2": 0.92}, {"member": "W_S", "note": "HSE06's gap is 2.22 eV.", "HSE06": 0.83, "screened hybrid": 0.85, "r²SCAN+rVV10": 0.82, "rev-vdW-DF2": 0.86}, {"member": "Re_S", "note": "HSE06's gap is 2.22 eV. At the charge -1, r²SCAN+rVV10 has another shape or spin than HSE06, and rev-vdW-DF2 starts from that.", "HSE06": 1.34, "screened hybrid": 1.33, "r²SCAN+rVV10": 1.12, "rev-vdW-DF2": 0.91}, {"member": "Os_S", "note": "HSE06's gap is 2.22 eV. At the charge -1, r²SCAN+rVV10 has another shape or spin than HSE06, and rev-vdW-DF2 starts from that.", "HSE06": 1.07, "screened hybrid": 1.05, "r²SCAN+rVV10": 0.87, "rev-vdW-DF2": 0.66}, {"member": "Ir_S", "note": "HSE06's gap is 2.22 eV.", "HSE06": 0.47, "screened hybrid": 0.45, "r²SCAN+rVV10": 0.36, "rev-vdW-DF2": 0.24}, {"member": "Pt_S", "note": "HSE06's gap is 2.22 eV.", "HSE06": 1.12, "screened hybrid": 1.13, "r²SCAN+rVV10": 1.05, "rev-vdW-DF2": 1.04}, {"member": "Au_S", "note": "HSE06's gap is 2.22 eV.", "HSE06": 0.74, "screened hybrid": 0.79, "r²SCAN+rVV10": 0.76, "rev-vdW-DF2": 0.79}, {"member": "Tl_S", "note": "HSE06's gap is 2.22 eV.", "HSE06": 0.67, "screened hybrid": 0.71, "r²SCAN+rVV10": 0.68, "rev-vdW-DF2": 0.74}, {"member": "Pb_S", "note": "HSE06's gap is 2.22 eV.", "HSE06": 0.63, "screened hybrid": 0.65, "r²SCAN+rVV10": 0.57, "rev-vdW-DF2": 0.5}, {"member": "Bi_S", "note": "HSE06's gap is 2.22 eV.", "HSE06": -0.01, "screened hybrid": 0.04, "r²SCAN+rVV10": 0.0, "rev-vdW-DF2": -0.01}], "agreement": {"margin": 0.1, "all methods": {"on_each_member's_sign": {"agree": 50, "disagree": 0, "too_close_to_tell": 3}, "on_each_pair's_order": {"agree": 1015, "disagree": 30, "too_close_to_tell": 333}}, "screened hybrid against HSE06": {"on_each_member's_sign": {"agree": 50, "disagree": 0, "too_close_to_tell": 3}, "on_each_pair's_order": {"agree": 1126, "disagree": 0, "too_close_to_tell": 252}, "mean_difference": 0.0262, "mean_absolute_difference_as_percent_of_the_mean_size": 5.1, "mean_absolute_difference_in_changes_between_members_as_percent_of_their_mean_size": 8.2}, "rev-vdW-DF2 against HSE06": {"on_each_member's_sign": {"agree": 49, "disagree": 0, "too_close_to_tell": 3}, "on_each_pair's_order": {"agree": 978, "disagree": 26, "too_close_to_tell": 322}, "mean_difference": -0.0394, "mean_absolute_difference_as_percent_of_the_mean_size": 16.4, "mean_absolute_difference_in_changes_between_members_as_percent_of_their_mean_size": 33.4}, "r²SCAN+rVV10 against HSE06": {"on_each_member's_sign": {"agree": 48, "disagree": 0, "too_close_to_tell": 3}, "on_each_pair's_order": {"agree": 997, "disagree": 0, "too_close_to_tell": 278}, "mean_difference": -0.0178, "mean_absolute_difference_as_percent_of_the_mean_size": 7.9, "mean_absolute_difference_in_changes_between_members_as_percent_of_their_mean_size": 16.8}}}]}